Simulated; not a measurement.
{"formula": "K2TcF6", "space_group": "P4_2/mnm", "property": "magnetic ground state among collinear orders", "method": {"name": "r²SCAN", "program": "dft", "known_error": "On insulators without a U in our tests, it told rightly whether a magnet has a net moment or is an antiferromagnet in 124 of 135, missed measured ordered moments by 0.4 μB on average, and gave an order to 9 of 22 that really have none. Its competing phases and elements may have used any of our builds. Put on one zero, their energies agreed within 0.13 meV per atom in nine of ten, but about one magnetic run in fifty ended in another state."}, "notes": ["The moments are spins alone, and a site's is that within a sphere whose radius is about 0.4 of its atom's shortest bond. That holds only a third to three quarters of a 4d or 5d ion's spin.", "A label such as F1 counts that element's sites, in the structure's order.", "This is the lowest state found from six collinear starts."], "caution": "Some of these results are doubtful; see the notes after them.", "structure": {"cell": {"a": 5.493, "c": 11.121}, "sites": [["K", "4e", 0, 0, 0.3369], ["Tc", "2a", 0, 0, 0], ["F", "4f", 0.2503, 0.2503, 0], ["F", "8j", 0.3286, 0.3286, 0.3724]], "relaxed_in": "r²SCAN", "starting_structure": "a calculated one from the Alexandria database"}, "values": {"magnetic_order": "ferromagnetic", "kind_of_order_is_decided_in_this_method": false, "net_moment_μB_per_formula_unit": 3.0, "magnetisation_T": 0.21, "site_moments_μB": {"Tc": 1.74, "F1": 0.07, "F2": 0.07}}, "ground_state": {"method": "r²SCAN", "program": "dft", "energy_above_hull_meV_per_atom": 32}, "notes_on_the_results": {"notes": ["The lowest orders that were compared lie within 1 meV per magnetic atom of each other, so in this method the crystal would order only below about 10 K, if at all, unless other pairs of spins couple more strongly.", "The crystal lies 32 meV per atom above another structure of this formula, a measured one (COD 4335230) in space group P-3m1.", "The magnetic order is undecided, since the lowest states are too close to rank with confidence. One of them has opposed spins and no net moment, and the values are for another.", "Without a U, the gap in r²SCAN of a compound with moments on an open d shell can be several times too narrow."]}}